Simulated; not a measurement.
{"formula": "CrRh6Zn", "space_group": "P4/mmm", "property": "relaxed structure and formation energy", "method": {"name": "r²SCAN", "program": "dft", "known_error": "On magnetic metals in our tests, it missed measured formation enthalpies by 0.08 eV per atom and volumes by 2% on average. Its competing phases and elements may have used any of our builds. Put on one zero, their energies agreed within 0.13 meV per atom in nine of ten, but about one magnetic run in fifty ended in another state."}, "notes": ["A learned potential took the relaxation's first steps, and DFT finished it. No distortion of lower symmetry was looked for, except any that an order of spins or orbitals brings, so the crystal may be unstable against one.", "The hull is built from a list of measured and predicted phases of these elements, in the same method. Most of those were relaxed by a learned potential and then loosely by DFT, which in a few left the potential's cell as it was.", "In our tests the cohesive energies of 22 transition metals missed by 0.4 eV per atom on average, and a compound carries its elements' errors in proportion.", "The states at the Fermi level are averaged over about 0.1 eV.", "A label such as Rh1 counts that element's sites, in the structure's order.", "The formation energy is relative to antiferromagnetic bcc Cr, fcc Rh and hcp Zn.", "Our list of phases has no other structure of this formula, so none was compared.", "r²SCAN puts the magnetic metals Cr, Fe and Co too low in energy beside many of their compounds, so one that has been made can seem unstable, most of all where that element is among its competing phases. In our tests, the formation energies of CoSb, Co₂P, Zr₂Co, HfCo₂, FeGe, FeSi and Cr₃Si lay about 0.1 to 0.2 eV per atom above measured ones, but those of Pt's alloys with Cr or Fe (CrPt₃, FePt, FePt₃ and Fe₃Pt) lay about as far below.", "r²SCAN can give a metal moments that are too large, or that the real one lacks, and can choose the wrong order."], "structure": {"cell": {"a": 3.783, "c": 7.587}, "sites": [["Cr", "1a", 0, 0, 0], ["Rh", "1c", 0.5, 0.5, 0], ["Rh", "1d", 0.5, 0.5, 0.5], ["Rh", "4i", 0, 0.5, 0.2458], ["Zn", "1b", 0, 0, 0.5]], "relaxed_in": "r²SCAN", "before_relaxation": {"source": "a calculated one from the Alexandria database", "space_group": "P4/mmm", "cell": {"a": 3.804, "c": 7.669}, "sites": [["Cr", "1a", 0, 0, 0], ["Rh", "1c", 0.5, 0.5, 0], ["Rh", "1d", 0.5, 0.5, 0.5], ["Rh", "4i", 0, 0.5, 0.2418], ["Zn", "1b", 0, 0, 0.5]]}}, "values": {"formation_energy_eV_per_atom": -0.152, "energy_above_hull_meV_per_atom": 34, "cohesive_energy_eV_per_atom": 4.85, "band_gap_eV": 0.0, "states_at_fermi_level_per_eV_per_atom": 1.07, "unenhanced_sommerfeld_coefficient_mJ_per_K2_per_mol_of_atoms": 2.52, "density_g_per_cm3": 11.24, "volume_Å3_per_atom": 13.58, "magnetic_order": "antiferromagnetic", "kind_of_order_is_decided_in_this_method": true, "net_moment_μB_per_formula_unit": 0.0, "dimensions_of_bonding": 3, "is_polar": false, "nearest_neighbours_Å": {"Cr–Rh": 2.66, "Rh–Rh": 2.66, "Rh–Zn": 2.68}, "neighbours": {"Cr": "12 Rh (8 at 2.66 and 4 at 2.68 Å) [cuboctahedron]", "Rh1": "8 Rh at 2.66 Å and 4 Cr at 2.68 Å [cuboctahedron]", "Rh2": "4 Zn at 2.68 Å and 8 Rh at 2.70 Å [cuboctahedron]", "Rh3": "2 Cr at 2.66 Å, 8 Rh (2 at 2.66, 4 at 2.68 and 2 at 2.70 Å) and 2 Zn at 2.70 Å [cuboctahedron]", "Zn": "12 Rh (4 at 2.68 and 8 at 2.70 Å) [cuboctahedron]"}, "shortest_distances_of_other_pairs_Å": {"Cr–Cr": 3.78, "Zn–Zn": 3.78, "Cr–Zn": 3.79}, "lowest_mixture_of_other_formulas": [{"formula": "CrRh3", "space_group": "Pm-3m", "share_of_atoms": 0.5, "formation_energy_eV_per_atom": -0.155, "structure_is_from": "the Materials Project"}, {"formula": "RhZn", "space_group": "Pm-3m", "share_of_atoms": 0.25, "formation_energy_eV_per_atom": -0.436, "structure_is_from": "the Materials Project"}, {"formula": "Rh", "share_of_atoms": 0.25}], "energy_above_that_mixture_meV_per_atom": 34}, "run_times": {"relaxation_and_ground_state": ["The learned potential PET-OMat, first guess at the structure, which DFT may not use (8 atoms): 6 s on 4 vCPUs (Intel Xeon).", "r²SCAN single point (8 atoms, 72 k-points, spin-polarised): 21 s on 4 vCPUs (AMD EPYC).", "r²SCAN relaxation, 2 runs (spin-polarised): 12 s (8 atoms, 384 k-points, 5 steps) and 15 s (16 atoms, 200 k-points, 4 steps) on 16 vCPUs (AMD EPYC).", "r²SCAN single point, 7 runs: from 8 s (8 atoms, 432 k-points, light settings) to 21 s (16 atoms, 216 k-points, spin-polarised, light settings) on 4 vCPUs (AMD EPYC), summing to 1.8 min.", "r²SCAN single point, 5 runs (16 atoms, spin-polarised): from 9 s (243 k-points, light settings) to 16 s (400 k-points) on 16 vCPUs (AMD EPYC), summing to 64 s.", "r²SCAN single point with band energies (16 atoms, 400 k-points, bands at 99 k-points, spin-polarised): 26 s on 16 vCPUs (AMD EPYC).", "Together these used 40 vCPU-minutes."]}}